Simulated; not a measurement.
{"material": "amorphous Hf₄₆Al₃₀Si₂₄ oxide", "family": "amorphous high-κ oxides", "design": {"base": "Hf", "second": "Al", "second_percent": 30, "third": "Si", "third_percent": 24, "fourth": null, "fourth_percent": 0, "nitrogen": 0}, "nominal_atomic_percent": {"Al": 10.53, "Hf": 16.14, "O": 64.91, "Si": 8.42}, "method": "One cell of this glass, which learned potentials quenched from the melt and DFT then relaxed. One cell's values scatter about the glass's. Springs kept the hot anions from pairing. So fast a quench leaves more disorder than a real glass has, and the composition may really crystallise or unmix. VASP then calculated the cells in r²SCAN+rVV10 at one k-point, without spin. A cell counts as relaxed if no force is over 0.15 eV/Å. A learned potential proposes how the ions follow a strain or a field, and directions in which it slides are pinned. That can leave one cell's modulus a fifth too high. The moduli are Voigt's averages, an upper bound. Neighbours are counted within 1.32 times the cation's usual distance to its three nearest anions, and their means are over the cations. The mean bond length averages each kind of bond's median. The formation energy is from the elements' crystals and molecules, whose runs had their own cutoff and k-meshes, with no correction. The electrons' responses are plain r²SCAN's. The spectrum is of independent electrons on a finer mesh, with the empty bands raised by HSE06's shift. Tauc's line is fitted where α is 30,000 to 200,000 per cm, and no gap is given where it ends well below the cells' lowest transitions. The index is at 633 nm, from ε∞ in a finite field, with that spectrum's dispersion.", "check_against_measurements": {"summary": "Against measurements on dense films and bulk glasses of oxides and oxynitrides, this method's mean error, and its root-mean-square error in a change, were: density 1% low and 5% (45 cases); Young's modulus 18% low and 21% (29 cases); index 1% high and 3% (34 cases); dielectric constant κ 3% low and 37% (76 cases); Tauc gap 13% low and 23% (31 cases, and 1 with no value). Over amorphous materials of all sorts, they were 1% high and 2% for 50 bond lengths, and 1% high and 13% for 53 coordination numbers. No formation energy or thermal conductivity was compared.", "properties": {"density": {"bar": "met", "least_change_taken_as_resolved": "12%"}, "Young's modulus": {"bar": "missed, with an error in a change of 21% (23% among films), against a bar of 11% and 64% for predicting no change", "least_change_taken_as_resolved": "26%"}, "refractive index": {"bar": "missed, with an error in a change of 4.1% among films, against a bar of 3.5% and 19% for predicting no change", "least_change_taken_as_resolved": "7%"}, "dielectric constant κ": {"bar": "missed, with an error in a change of 37% (45% among films), against a bar of 15% and 90% for predicting no change", "least_change_taken_as_resolved": "57%"}, "Tauc gap": {"bar": "missed, with an error in a change of 23%, against a bar of 9% and 39% for predicting no change", "least_change_taken_as_resolved": "26%"}, "mean bond length": {"bar": "missed, with an error in a change of 2.7% among films, against a bar of 2% and 22% for predicting no change", "least_change_taken_as_resolved": "4%"}, "mean coordination number": {"bar": "missed, with an error in a change of 13% (15% among films), against a bar of 10% and 69% for predicting no change", "least_change_taken_as_resolved": "17%"}}}, "atoms_in_the_cell": {"Al": 12, "Hf": 16, "O": 66, "Si": 8}, "density_g_per_cm3": 5.947, "youngs_modulus_gpa": 131.151, "mean_coordination": 5.25, "mean_bond_length_angstrom": 1.939, "formation_energy_ev_per_atom": -3.362, "static_dielectric_constant": 10.477, "refractive_index": 1.829, "tauc_gap_ev": 5.779, "bulk_modulus_gpa": 89.79, "shear_modulus_gpa": 52.187, "electronic_dielectric_constant": 3.274, "hse06_gap_between_levels_at_gamma_ev": 5.492, "failures": [], "structure_from_the_learned_potential": {"cubic_cell_side_angstrom": 10.787, "positions_angstrom": {"Al": [[1.682, 0.31, 0.212], [9.04, 7.681, 7.787], [1.711, 3.519, 0.38], [7.778, 2.293, 7.248], [2.848, 9.393, 5.596], [3.939, 1.316, 1.526], [10.508, 3.015, 8.481], [2.629, 6.549, 0.269], [10.356, 4.948, 0.26], [0.657, 7.174, 9.322], [7.686, 5.431, 0.252], [8.494, 4.437, 2.976]], "Hf": [[6.169, 7.921, 6.673], [8.46, 1.761, 3.79], [3.281, 1.858, 4.986], [0.832, 4.399, 3.607], [5.982, 7.678, 9.736], [9.183, 7.219, 4.208], [4.047, 6.651, 4.429], [6.432, 4.356, 5.311], [5.993, 0.26, 9.496], [4.378, 2.457, 7.769], [8.493, 10.105, 5.82], [3.154, 6.165, 7.811], [9.644, 10.63, 8.925], [5.404, 10.214, 4.211], [4.856, 4.252, 10.404], [4.213, 9.115, 1.096]], "O": [[0.168, 10.39, 2.615], [8.196, 7.835, 5.948], [10.023, 8.113, 9.24], [0.345, 3.854, 7.07], [1.922, 10.214, 9.536], [10.766, 5.71, 5.165], [4.432, 1.067, 3.273], [9.565, 9.324, 7.311], [7.963, 0.379, 9.802], [6.268, 1.655, 7.851], [6.622, 5.048, 9.615], [2.425, 7.249, 9.423], [8.615, 0.748, 7.189], [2.38, 7.81, 1.567], [8.9, 9.434, 1.134], [7.851, 7.899, 2.877], [2.953, 4.77, 0.211], [2.804, 10.509, 1.458], [10.701, 0.17, 0.163], [5.062, 0.341, 0.572], [10.038, 9.076, 4.664], [5.807, 6.315, 5.472], [4.458, 8.376, 5.475], [4.638, 3.056, 1.561], [9.871, 0.719, 4.769], [8.936, 4.979, 1.424], [9.333, 5.86, 7.358], [0.665, 4.186, 1.633], [3.092, 5.84, 5.882], [4.98, 2.464, 9.799], [4.484, 6.959, 0.256], [2.392, 1.937, 0.548], [6.5, 9.223, 8.519], [2.703, 2.106, 6.82], [8.987, 1.227, 1.944], [7.311, 0.161, 3.962], [9.008, 5.296, 9.807], [7.733, 2.716, 5.511], [2.74, 9.05, 7.338], [1.97, 2.928, 3.95], [0.696, 6.285, 0.055], [7.48, 6.92, 8.308], [5.023, 4.837, 3.613], [4.887, 7.074, 8.067], [2.337, 5.859, 3.23], [4.121, 0.429, 8.359], [0.385, 3.681, 9.995], [6.234, 4.898, 1.222], [10.774, 1.337, 8.566], [4.868, 8.749, 2.95], [7.034, 3.321, 3.062], [1.57, 10.563, 4.951], [8.723, 3.41, 8.294], [6.949, 4.582, 7.175], [6.511, 9.759, 5.921], [4.878, 3.013, 5.73], [7.642, 7.167, 0.293], [3.899, 4.427, 8.475], [3.981, 0.012, 5.488], [4.315, 9.187, 9.729], [2.323, 8.134, 4.238], [0.046, 7.095, 2.953], [0.968, 6.338, 7.684], [6.313, 9.027, 0.676], [8.038, 5.502, 4.24], [9.761, 3.447, 3.612]], "Si": [[3.214, 9.878, 8.653], [0.001, 5.366, 6.76], [0.163, 10.376, 4.231], [5.64, 3.973, 2.41], [1.641, 7.349, 2.97], [7.681, 8.416, 1.354], [8.008, 5.089, 8.385], [9.799, 10.721, 1.486]]}}, "structure_relaxed_by_dft": {"cubic_cell_side_angstrom": 10.759, "positions_angstrom": {"Al": [[1.668, 0.301, 0.217], [9.016, 7.672, 7.765], [1.701, 3.504, 0.374], [7.753, 2.281, 7.233], [2.846, 9.367, 5.584], [3.917, 1.301, 1.535], [10.497, 2.997, 8.442], [2.618, 6.524, 0.273], [10.328, 4.943, 0.252], [0.656, 7.188, 9.304], [7.667, 5.419, 0.254], [8.467, 4.432, 2.971]], "Hf": [[6.153, 7.91, 6.664], [8.448, 1.769, 3.79], [3.239, 1.824, 4.975], [0.83, 4.387, 3.592], [5.967, 7.635, 9.71], [9.169, 7.195, 4.206], [4.043, 6.637, 4.413], [6.404, 4.336, 5.299], [5.982, 0.273, 9.477], [4.365, 2.444, 7.739], [8.479, 10.084, 5.799], [3.138, 6.146, 7.798], [9.634, 10.601, 8.887], [5.394, 10.185, 4.216], [4.845, 4.23, 10.381], [4.197, 9.083, 1.091]], "O": [[0.165, 10.399, 2.597], [8.179, 7.829, 5.93], [9.98, 8.117, 9.234], [0.346, 3.853, 7.033], [1.906, 10.133, 9.54], [10.741, 5.722, 5.139], [4.418, 1.062, 3.275], [9.584, 9.296, 7.27], [7.949, 0.388, 9.773], [6.244, 1.613, 7.796], [6.592, 5.064, 9.595], [2.427, 7.235, 9.403], [8.603, 0.741, 7.174], [2.375, 7.797, 1.56], [8.875, 9.418, 1.146], [7.817, 7.882, 2.885], [2.944, 4.752, 0.222], [2.79, 10.483, 1.468], [10.659, 0.182, 0.145], [5.043, 0.337, 0.577], [10.041, 9.049, 4.642], [5.791, 6.292, 5.466], [4.455, 8.362, 5.458], [4.618, 3.038, 1.553], [9.855, 0.725, 4.765], [8.918, 4.971, 1.422], [9.297, 5.843, 7.325], [0.657, 4.174, 1.622], [3.07, 5.836, 5.868], [5.035, 2.446, 9.763], [4.467, 6.929, 0.262], [2.389, 1.925, 0.531], [6.501, 9.183, 8.489], [2.675, 2.111, 6.807], [8.946, 1.257, 1.925], [7.307, 0.158, 3.961], [8.982, 5.284, 9.779], [7.722, 2.711, 5.499], [2.725, 9.011, 7.322], [1.953, 2.902, 3.91], [0.693, 6.283, 0.056], [7.457, 6.889, 8.272], [4.997, 4.826, 3.604], [4.867, 7.049, 8.045], [2.339, 5.849, 3.215], [4.086, 0.428, 8.358], [0.391, 3.682, 9.951], [6.223, 4.876, 1.221], [0.03, 1.323, 8.526], [4.848, 8.724, 2.95], [7.008, 3.312, 3.067], [1.596, 10.568, 4.919], [8.71, 3.389, 8.274], [6.91, 4.531, 7.174], [6.497, 9.747, 5.917], [4.858, 2.983, 5.707], [7.635, 7.152, 0.296], [3.884, 4.405, 8.465], [3.987, 0.008, 5.51], [4.322, 9.15, 9.703], [2.3, 8.124, 4.236], [0.036, 7.07, 2.927], [0.954, 6.346, 7.664], [6.289, 9.0, 0.677], [8.011, 5.487, 4.243], [9.739, 3.452, 3.613]], "Si": [[3.203, 9.835, 8.643], [10.758, 5.367, 6.733], [0.177, 10.364, 4.214], [5.617, 3.956, 2.407], [1.631, 7.338, 2.96], [7.657, 8.396, 1.357], [7.985, 5.073, 8.358], [9.759, 10.721, 1.47]]}}, "run_times": ["melt and quench on the learned potential PET-MAD-S 1.6 (with VASP's single points, to correct its pressure), 6 runs (97 to 102 atoms): 6,337 to 9,106 s each on 4 vCPUs (AMD EPYC).", "r²SCAN+rVV10 relaxation in VASP, 6 runs (97 to 102 atoms): 347 to 2,304 s each on 16 vCPUs (AMD EPYC).", "r²SCAN response to a field in VASP, 4 runs (97 to 102 atoms): 776 to 2,082 s each on 16 vCPUs (AMD EPYC, Intel Xeon).", "r²SCAN+rVV10 force constants in VASP, 4 runs (97 to 102 atoms): 607 to 708 s each on 16 vCPUs (AMD EPYC).", "r²SCAN+rVV10 elastic constants in VASP, 6 runs (97 to 102 atoms): 902 to 1,260 s each on 16 vCPUs (AMD EPYC).", "HSE06 levels in VASP, 4 runs (97 to 102 atoms): 180 to 250 s each on 16 vCPUs (AMD EPYC).", "r²SCAN optical spectrum in VASP, 4 runs (97 to 102 atoms): 589 to 677 s each on 16 vCPUs (AMD EPYC, Intel Xeon).", "r²SCAN response to a field in VASP (again, by damped steps, as the Born charges had missed their sum rule) (100 atoms): 2,963 s on 16 vCPUs (AMD EPYC)."]}